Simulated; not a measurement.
{"formula": "YHf2N3", "space_group": "P-3m1", "property": "relaxed structure and formation energy", "method": {"name": "r²SCAN", "program": "dft", "known_error": "On compounds other than oxides and halides in our tests, it missed measured formation enthalpies by 0.06 eV per atom and volumes by 1.6% on average. Its competing phases and elements may have used any of our builds. Put on one zero, their energies agreed within 0.13 meV per atom in nine of ten, but about one magnetic run in fifty ended in another state."}, "notes": ["A learned potential took the relaxation's first steps, and DFT finished it. No distortion of lower symmetry was looked for, except any that an order of spins or orbitals brings, so the crystal may be unstable against one.", "The values with spin–orbit coupling rest on a further run, with no atom moved. All the others leave it out.", "The hull is built from a list of measured and predicted phases of these elements, in the same method. Most of those were relaxed by a learned potential and then loosely by DFT, which in a few left the potential's cell as it was.", "In our tests the cohesive energies of 22 transition metals missed by 0.4 eV per atom on average, and a compound carries its elements' errors in proportion.", "The states at the Fermi level are averaged over about 0.1 eV.", "A label such as N1 counts that element's sites, in the structure's order.", "The formation energy is relative to hcp Y (ferromagnetic in r²SCAN, unlike the real metal; the moments lower that metal by about 40 meV per Y atom), hcp Hf and N₂ molecules.", "Our list of phases has no other structure of this formula, so none was compared."], "structure": {"cell": {"a": 3.262, "c": 8.09}, "sites": [["Y", "1a", 0, 0, 0], ["Hf", "2d", "1/3", "2/3", 0.3379], ["N", "1b", 0, 0, 0.5], ["N", "2d", "1/3", "2/3", 0.8121]], "relaxed_in": "r²SCAN", "before_relaxation": {"source": "a calculated one from the Open Quantum Materials Database", "space_group": "P-3m1", "cell": {"a": 3.263, "c": 8.077}, "sites": [["Y", "1a", 0, 0, 0], ["Hf", "2d", "1/3", "2/3", 0.3381], ["N", "1b", 0, 0, 0.5], ["N", "2d", "1/3", "2/3", 0.8115]]}}, "values": {"formation_energy_eV_per_atom": -1.942, "energy_above_hull_meV_per_atom": 16, "cohesive_energy_eV_per_atom": 7.14, "band_gap_eV": 0.0, "states_at_fermi_level_per_eV_per_atom": 0.25, "unenhanced_sommerfeld_coefficient_mJ_per_K2_per_mol_of_atoms": 0.58, "density_g_per_cm3": 10.87, "volume_Å3_per_atom": 12.42, "magnetic_order": "none", "formation_energy_with_spin_orbit_eV_per_atom": -1.938, "band_gap_with_spin_orbit_eV": 0.0, "states_at_fermi_level_with_spin_orbit_per_eV_per_atom": 0.25, "dimensions_of_bonding": 3, "is_polar": false, "nearest_neighbours_Å": {"Hf–N": 2.24, "Y–N": 2.42}, "neighbours": {"Y": "6 N at 2.42 Å, 6 Y at 3.26 Å and 6 Hf at 3.32 Å [YN₆ octahedron, angles 85 to 95°]", "Hf": "6 N (3 at 2.24 and 3 at 2.29 Å), 9 Hf (3 at 3.23 and 6 at 3.26 Å) and 3 Y at 3.32 Å [HfN₆ octahedron]", "N1": "6 Hf at 2.29 Å", "N2": "3 Hf at 2.24 Å and 3 Y at 2.42 Å"}, "lowest_mixture_of_other_formulas": [{"formula": "YHfN2", "space_group": "R-3m", "share_of_atoms": 0.667, "formation_energy_eV_per_atom": -1.979, "structure_is_from": "Alexandria"}, {"formula": "HfN", "space_group": "P6_3/mmc", "share_of_atoms": 0.333, "formation_energy_eV_per_atom": -1.918, "structure_is_from": "OQMD"}], "energy_above_that_mixture_meV_per_atom": 16}, "notes_on_the_results": {"notes": ["Through its 6 N, Y shares edges with 6 Y and 6 Hf, and corners with 6 Hf. Through its 6 N, Hf shares edges with 3 Y and 9 Hf, and corners with 3 Y and 3 Hf (Hf–N–Hf 180°).", "The HfN in the mixture lies 39 meV per atom below a measured form, which is in space group Fm-3m (COD 1539063).", "The relaxed crystal is itself among the listed phases, one from OQMD.", "No lower state came from starting with parallel spins."]}, "run_times": {"relaxation_and_ground_state": ["The learned potential PET-MAD, first guess at the structure, which DFT may not use (6 atoms): 13 s on 4 vCPUs (AMD EPYC).", "r²SCAN single point, 5 runs (6 atoms): from 4 s (605 k-points, light settings) to 9 s (605 k-points, spin-polarised, light settings) on 4 vCPUs (Intel Xeon), summing to 37 s.", "r²SCAN relaxation, 2 runs (6 atoms): 9 s (1,125 k-points, 5 steps) and 20 s (605 k-points, 6 steps) on 4 vCPUs.", "r²SCAN single point with band energies (6 atoms, 576 k-points, bands at 323 k-points): 16 s on 4 vCPUs (Intel Xeon).", "r²SCAN single point with density of states (6 atoms, 243 k-points, 1,944-point k-mesh for the density of states): 10 s on 4 vCPUs (Intel Xeon Platinum 8488C).", "r²SCAN+SOC single point with density of states (6 atoms, 243 k-points, 1,944-point k-mesh for the density of states): 7 s on 16 vCPUs (AMD EPYC).", "Together these used 8.9 vCPU-minutes."]}}